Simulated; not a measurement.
{"film": "amorphous In–Ga–Zn oxide (In:Ga:Zn = 3:2:1)", "defect": "one H in an oxygen vacancy", "method": "Plane-wave PAW DFT in VASP 6.6.1, with the potentials In_d, Ga_d_GW, Zn, O and H, at 450 eV, in a periodic amorphous cell of about 72 metal atoms, made self-consistent at the one k-point (¼, ¼, ¼). Each run begins with a rough one in PBEsol, which in a charged cell gives a BRMIX warning, as it starts from neutral atoms. Every run is a single point at a structure that r²SCAN relaxed in our DFT code, in a cell that a learned potential had quenched. A defect's structure is a minimum from a search about one site. It needn't be the lowest there, nor its charge the stable one. The cell has one defect for about 100 O, and a uniform background cancels any charge. Its O are matched to the perfect film's by the least movement, which also names any vacant site, and a distance from the defect is from the nearest of that site and its H. r²SCAN and LAK are meta-GGAs, and HSE06 is a screened hybrid. A quadrupole coupling, as NMR sees it, is C_Q = eQV_zz/h, where V_zz is the largest principal value in size of the electric field gradient at the nucleus, with the atoms at rest and no spin. η is that tensor's asymmetry, from 0 to 1, and near 1 the sign of C_Q means little. Q is 2.85783 for ²H, −25.58 for ¹⁷O, 772 for ¹¹⁵In, 107 for ⁷¹Ga and 122 for ⁶⁷Zn, in mb (Pyykkö, Mol. Phys. 116, 1328, 2018), the last good to 8%. The cores are frozen, so their polarisation is left out. The atoms described are any H, any hydroxyl's O, the nearest metal to any H on metal and, where electrons are trapped, the nearby metal or pair of metals whose spheres gain most s electrons in r²SCAN. Beside an H, those must also match the metals that hold the electrons in our DFT code. If that leaves no O or no metal, the most changed one is added, which is that within 4 Å whose 1s level the defect moves most, up or down. In, Ga and Zn count as bonded to O within 2.65, 2.35 and 2.5 Å, and to H within 2.45, 2.2 and 2.25, and H to O within 1.3.", "film's_making": "The film is modelled by 8 cubic, periodic and stoichiometric cells of 174 atoms, with no surface and no hydrogen of their own. A learned potential cooled each from a melt, at 10 K/ps from 1,900 to 700 K, at no pressure. r²SCAN relaxed the cells to zero pressure, though a cube keeps a shear stress of about 1 GPa, and aged them: it put a vacancy (neutral, and +2) or a proton at each O, or a hydride beside each metal atom, relaxed, undid that and relaxed again, and kept any form that was over 0.04 eV lower with no O–O or metal–metal bond. A wider search can still find lower ones. A sputtered or ALD film isn't made so, and its structure may differ.", "known_errors": "Against PySCF's r²SCAN with all electrons in 11 small molecules, the gradients at In, Ga and Zn were on average 10 to 12% too small with the usual potentials, and 2 to 4% with semicore ones, which free the next s and p shells. With either they were about 4% too small at O, and 3% too large at H. In four cells of amorphous InGaZnO₄, semicore potentials raised In's by 10%, Ga's by 9% and Zn's by 4%. No value here is corrected for that. In five defects' cells with the usual potentials, a cutoff of 600 eV or four k-points moved an element's in r²SCAN by under 1% on average. No larger cell was tried, and no second code has repeated a film.", "lab_check": "Against seven measured couplings of Zn, Ga and O in crystalline oxides and hydroxides, r²SCAN's median miss was 20%, which misses our bar of 15%, LAK's 20% and HSE06's 18%. r²SCAN's were 20 to 26% too small at three Ga, 43% at the one Zn, and up to 17% too large at three O. With semicore potentials, which we tried afterwards, its median miss was 18%. We found none at In or H, or in a film.", "series": "Quadrupole couplings: single H atoms in oxygen vacancies in amorphous In–Ga–Zn oxide (In:Ga:Zn = 3:2:1)", "cell": {"name": "cell 8, site 85", "atoms_with_no_defect": "In36 Ga24 Zn12 O102", "side_Å": 13.08, "film's_density_g/cm³": 6.15}, "charge": "+1", "hydrogen_is": "H on metal", "metals_about_the_vacant_site_in_the_perfect_film": "In4", "atoms_within_4_Å_of_the_defect_or_described_below,_by_their_numbers_in_this_cell,_xyz_in_Å": "the vacant site: -0.13 -0.09 -0.09; H 173: 0.00 0.00 0.00; In 34: 0.45 1.75 0.54; In 1: 1.35 -1.63 -0.36; In 3: -0.52 0.55 -2.19; In 20: -2.02 -1.29 0.47; O 101: -2.42 0.53 -0.80; O 124: -0.59 -2.53 -0.43; O 152: 1.62 0.10 -1.97; O 94: 0.76 0.97 2.46; O 161: 1.16 -1.88 1.82; O 156: -0.23 2.52 -1.45; O 99: 3.03 -0.55 0.38; O 97: -2.52 0.17 1.96; O 138: -0.77 -1.34 -2.94; O 76: -1.31 2.69 1.19; Ga 51: -2.80 1.61 0.71; O 146: 2.35 2.44 0.22; In 29: 2.33 -0.37 2.87; In 28: 3.47 1.02 -0.96; O 111: 1.75 -3.08 -1.87", "nuclei": [{"nucleus": "²H of atom 173", "is": "an H on metal", "neighbours_(and_how_many_O_each_metal_has)": "In at 1.89 Å (4 O), In at 2.15 Å (5 O), In at 2.32 Å (5 O), In at 2.44 Å (5 O); nearest O at 2.56 and 2.60 Å", "C_Q_MHz": {"r²SCAN": 0.037, "LAK": 0.038, "HSE06": 0.038}, "η": {"r²SCAN": 0.22, "LAK": 0.24, "HSE06": 0.22}}, {"nucleus": "¹⁷O of atom 101", "is": "the most changed O within 4 Å", "neighbours_(and_how_many_O_each_metal_has)": "Ga at 1.89 Å (4 O), In at 2.25 Å (5 O), In at 2.35 Å (6 O), In at 2.36 Å (5 O)", "from_the_defect_Å": 2.48, "in_the_perfect_film": "Ga at 1.86 Å (4 O), In at 2.19 Å (6 O), In at 2.36 Å (6 O), In at 2.54 Å (6 O)", "moved_from_there_Å": 0.23, "in_the_perfect_film_in_r²SCAN": {"C_Q_MHz": -2.97, "η": 0.43}, "C_Q_MHz": {"r²SCAN": -2.41, "LAK": -2.34, "HSE06": -2.44}, "η": {"r²SCAN": 0.57, "LAK": 0.59, "HSE06": 0.54}}, {"nucleus": "¹¹⁵In of atom 34", "is": "the nearest metal to an H on metal", "neighbours": "O at 2.04, 2.10, 2.10 and 2.23 Å; H at 1.89 Å; nearest metal In at 3.14 Å", "from_the_defect_Å": 1.89, "in_the_perfect_film": "O at 2.05, 2.08, 2.10, 2.11 and 2.26 Å; nearest metal In at 3.12 Å", "moved_from_there_Å": 0.06, "in_the_perfect_film_in_r²SCAN": {"C_Q_MHz": -140, "η": 0.74}, "C_Q_MHz": {"r²SCAN": 167, "LAK": 164, "HSE06": 177}, "η": {"r²SCAN": 0.69, "LAK": 0.71, "HSE06": 0.66}}], "other_atoms_within_4_Å": {"columns": "the atom (and its neighbours), its distance from the defect in Å, C_Q in MHz in the perfect film in r²SCAN, the same here in r²SCAN, LAK and HSE06, and η here in r²SCAN", "rows": ["In 1 (5 O and 1 H, was 6 O) 2.15 208 272 270 285 0.55", "In 3 (5 O and 1 H, was 6 O) 2.24 273 334 331 351 0.73", "In 20 (5 O and 1 H, was 6 O) 2.31 243 -197 -195 -209 0.65", "O 124 (In3Zn) 2.50 2.83 4.07 3.84 4.26 0.65", "O 152 (In4) 2.56 3.08 2.58 2.32 2.80 0.25", "O 94 (In3) 2.75 6.18 6.27 5.77 6.56 0.24", "O 161 (In2Ga) 2.86 5.22 5.22 4.84 5.45 0.27", "O 156 (In3) 2.92 -5.15 5.35 4.90 5.61 0.90", "O 99 (In3Ga) 3.10 -1.97 2.12 -1.92 2.27 0.94", "O 97 (InGaZn) 3.16 3.99 4.21 4.00 4.36 0.45", "O 138 (In2Ga) 3.18 4.58 4.85 4.44 5.14 0.41", "O 76 (InGa2) 3.22 4.14 4.09 3.88 4.23 0.62", "Ga 51 (4 O) 3.26 19.0 -18.6 -18.7 -19.4 0.89", "O 146 (In3Zn) 3.39 -1.11 -1.26 -1.13 -1.40 0.96", "In 29 (6 O) 3.71 260 260 258 273 0.14", "In 28 (5 O) 3.75 282 253 250 270 0.70", "O 111 (In4) 3.95 2.90 2.69 2.39 2.98 0.85"]}, "run_times": ["r²SCAN ground state, with core levels and field gradients, in VASP, 2 runs (174 atoms): 703 to 716 s each on 16 vCPUs (Intel Xeon).", "LAK ground state, with core levels and field gradients, in VASP (174 atoms): 730 s on 16 vCPUs (AMD EPYC).", "HSE06 ground state, with core levels and field gradients, in VASP (174 atoms): 2,885 s on 16 vCPUs (AMD EPYC)."]}